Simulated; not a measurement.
{"formula": "Sr4HfO6", "space_group": "R-3c", "property": "infrared spectrum", "method": {"name": "r²SCAN, from the harmonic vibrations at Γ and the Born charges", "program": "dft", "known_error": "In our tests of r²SCAN on 200 measured infrared and Raman lines of 41 crystals, half of the frequencies were within 1.6% and nine in ten within 7%, soft ones worst, but no intensity was compared with a measurement."}, "notes": ["By symmetry, the optical modes are 4A1g + 10Eg, seen in Raman spectra alone; 6A2u + 11Eu, seen in infrared spectra alone; and 5A1u + 6A2g, seen in neither.", "Only a few kinds of bond are examined in naming a mode's motion, so it may also stretch others.", "The lines are at their harmonic, transverse frequencies. Stability away from Γ wasn't calculated. Intensities are areas, averaged over directions and for a mole of the formula as it's written. A relative one has the largest as 100, and is null where symmetry forbids the line. Brackets give the direction of the field that is absorbed. Only the main shares of the kinetic energy are given.", "The values leave out spin–orbit coupling.", "The remaining notes are on the crystal's structure and ground state.", "The gap in r²SCAN is typically 20 to 30% too narrow, by our tests."], "caution": "Some of these results are doubtful; see the notes after them.", "structure": {"cell": {"a": 9.924, "c": 12.12}, "sites": [["Sr", "6a", 0, 0, 0.25], ["Sr", "18e", 0.3572, 0, 0.25], ["Hf", "6b", 0, 0, 0], ["O", "36f", 0.0271, 0.1838, 0.3984]], "relaxed_in": "r²SCAN", "starting_structure": "a calculated one from the Alexandria database"}, "values": {"infrared_active_lines": 17, "strongest_line_cm-1": 258, "its_intensity_km_per_mol": 1676, "total_intensity_km_per_mol": 8114, "highest_polar_longitudinal_frequency_cm-1": 562, "lines": [{"frequency_cm-1": 70, "symmetry": "Eg", "relative_intensity": null, "raman_active": true, "kinetic_energy": "Sr 85%, O 15%"}, {"frequency_cm-1": 80, "symmetry": "Eu (⊥ c)", "relative_intensity": 1, "raman_active": false, "kinetic_energy": "Sr 57%, Hf 40%"}, {"frequency_cm-1": 94, "symmetry": "A2u (∥ c)", "relative_intensity": 1, "raman_active": false, "kinetic_energy": "Sr 67%, Hf 26%"}, {"frequency_cm-1": 101, "symmetry": "Eu (⊥ c)", "relative_intensity": 4, "raman_active": false, "kinetic_energy": "Sr 96%"}, {"frequency_cm-1": 108, "symmetry": "A1g", "relative_intensity": null, "raman_active": true, "kinetic_energy": "Sr 99%"}, {"frequency_cm-1": 108, "symmetry": "A2g", "relative_intensity": null, "raman_active": false, "kinetic_energy": "Sr 100%"}, {"frequency_cm-1": 114, "symmetry": "Eg", "relative_intensity": null, "raman_active": true, "kinetic_energy": "Sr 99%"}, {"frequency_cm-1": 125, "symmetry": "A1u", "relative_intensity": null, "raman_active": false, "kinetic_energy": "Sr 73%, Hf 20%"}, {"frequency_cm-1": 126, "symmetry": "A2u (∥ c)", "relative_intensity": 3, "raman_active": false, "kinetic_energy": "Sr 87%"}, {"frequency_cm-1": 126, "symmetry": "Eu (⊥ c)", "relative_intensity": 0, "raman_active": false, "kinetic_energy": "Hf 58%, Sr 28%", "motion": "shifts HfO₆ groups"}, {"frequency_cm-1": 143, "symmetry": "Eg", "relative_intensity": null, "raman_active": true, "kinetic_energy": "Sr 94%"}, {"frequency_cm-1": 156, "symmetry": "Eu (⊥ c)", "relative_intensity": 69, "raman_active": false, "kinetic_energy": "Sr 69%, O 22%"}, {"frequency_cm-1": 157, "symmetry": "A2g", "relative_intensity": null, "raman_active": false, "kinetic_energy": "Sr 56%, O 44%"}, {"frequency_cm-1": 170, "symmetry": "A1u", "relative_intensity": null, "raman_active": false, "kinetic_energy": "Hf 66%, Sr 20%", "motion": "shifts HfO₆ groups"}, {"frequency_cm-1": 174, "symmetry": "Eu (⊥ c)", "relative_intensity": 17, "raman_active": false, "kinetic_energy": "Sr 70%, O 19%"}, {"frequency_cm-1": 176, "symmetry": "A2g", "relative_intensity": null, "raman_active": false, "kinetic_energy": "O 54%, Sr 46%"}, {"frequency_cm-1": 176, "symmetry": "Eg", "relative_intensity": null, "raman_active": true, "kinetic_energy": "Sr 93%"}, {"frequency_cm-1": 181, "symmetry": "A2u (∥ c)", "relative_intensity": 4, "raman_active": false, "kinetic_energy": "O 86%", "motion": "bends HfO₆ groups"}, {"frequency_cm-1": 208, "symmetry": "A1g", "relative_intensity": null, "raman_active": true, "kinetic_energy": "O 99%", "motion": "turns HfO₆ groups"}, {"frequency_cm-1": 232, "symmetry": "A2g", "relative_intensity": null, "raman_active": false, "kinetic_energy": "Sr 91%"}, {"frequency_cm-1": 247, "symmetry": "Eg", "relative_intensity": null, "raman_active": true, "kinetic_energy": "O 93%", "motion": "turns HfO₆ groups"}, {"frequency_cm-1": 247, "symmetry": "Eu (⊥ c)", "relative_intensity": 75, "raman_active": false, "kinetic_energy": "O 62%, Hf 28%", "motion": "bends HfO₆ groups"}, {"frequency_cm-1": 249, "symmetry": "A1u", "relative_intensity": null, "raman_active": false, "kinetic_energy": "O 94%", "motion": "bends HfO₆ groups"}, {"frequency_cm-1": 253, "symmetry": "Eg", "relative_intensity": null, "raman_active": true, "kinetic_energy": "O 81%, Sr 19%", "motion": "turns HfO₆ groups"}, {"frequency_cm-1": 258, "symmetry": "A2u (∥ c)", "relative_intensity": 100, "raman_active": false, "kinetic_energy": "Sr 53%, O 45%"}, {"frequency_cm-1": 278, "symmetry": "A2u (∥ c)", "relative_intensity": 52, "raman_active": false, "kinetic_energy": "O 41%, Hf 36%, Sr 23%", "motion": "bends HfO₆ groups"}, {"frequency_cm-1": 279, "symmetry": "Eu (⊥ c)", "relative_intensity": 2, "raman_active": false, "kinetic_energy": "O 86%", "motion": "bends HfO₆ groups"}, {"frequency_cm-1": 318, "symmetry": "Eu (⊥ c)", "relative_intensity": 99, "raman_active": false, "kinetic_energy": "O 89%", "motion": "bends HfO₆ groups"}, {"frequency_cm-1": 352, "symmetry": "Eu (⊥ c)", "relative_intensity": 2, "raman_active": false, "kinetic_energy": "O 93%", "motion": "bends HfO₆ groups"}, {"frequency_cm-1": 356, "symmetry": "Eg", "relative_intensity": null, "raman_active": true, "kinetic_energy": "O 99%", "motion": "bends HfO₆ groups"}, {"frequency_cm-1": 366, "symmetry": "A2g", "relative_intensity": null, "raman_active": false, "kinetic_energy": "O 93%", "motion": "bends HfO₆ groups"}, {"frequency_cm-1": 386, "symmetry": "Eg", "relative_intensity": null, "raman_active": true, "kinetic_energy": "O 99%", "motion": "bends HfO₆ groups"}, {"frequency_cm-1": 390, "symmetry": "A1u", "relative_intensity": null, "raman_active": false, "kinetic_energy": "O 86%"}, {"frequency_cm-1": 407, "symmetry": "Eu (⊥ c)", "relative_intensity": 0, "raman_active": false, "kinetic_energy": "O 99%", "motion": "stretches Hf–O antisymmetrically"}, {"frequency_cm-1": 411, "symmetry": "A2u (∥ c)", "relative_intensity": 20, "raman_active": false, "kinetic_energy": "O 95%", "motion": "stretches Hf–O antisymmetrically"}, {"frequency_cm-1": 441, "symmetry": "A1g", "relative_intensity": null, "raman_active": true, "kinetic_energy": "O 100%", "motion": "bends HfO₆ groups"}, {"frequency_cm-1": 466, "symmetry": "Eu (⊥ c)", "relative_intensity": 33, "raman_active": false, "kinetic_energy": "O 95%", "motion": "stretches Hf–O antisymmetrically"}, {"frequency_cm-1": 475, "symmetry": "Eg", "relative_intensity": null, "raman_active": true, "kinetic_energy": "O 100%", "motion": "stretches Hf–O antisymmetrically"}, {"frequency_cm-1": 481, "symmetry": "A1u", "relative_intensity": null, "raman_active": false, "kinetic_energy": "O 100%"}, {"frequency_cm-1": 512, "symmetry": "Eg", "relative_intensity": null, "raman_active": true, "kinetic_energy": "O 99%", "motion": "stretches Hf–O antisymmetrically"}, {"frequency_cm-1": 620, "symmetry": "A2g", "relative_intensity": null, "raman_active": false, "kinetic_energy": "O 99%", "motion": "stretches Hf–O symmetrically"}, {"frequency_cm-1": 627, "symmetry": "A1g", "relative_intensity": null, "raman_active": true, "kinetic_energy": "O 100%", "motion": "stretches Hf–O symmetrically"}]}, "ground_state": {"method": "r²SCAN", "program": "dft", "energy_above_hull_meV_per_atom": 66, "magnetic_order": "none"}, "notes_on_the_results": {"notes": ["The second strongest line, at 318 cm⁻¹, is 99% as strong as the strongest, so a small error could make them change places.", "The Born charges, as means over directions and each element's atoms, are 2.44 for Sr, 4.86 for Hf and −2.44 for O. A line's dipole needn't follow from the mean Born charges, since their principal values run from 1.91 to 3.40 for Sr and from −3.26 to −1.91 for O."]}, "run_times": {"this_property": ["r²SCAN DFPT Γ-point phonons, permittivity and Born charges with their ground state (22 atoms, 32 k-points, further k-points of its own for the field's response): 33 s on 16 vCPUs (AMD EPYC)."]}}